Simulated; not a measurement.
{"formula": "PbLu2Se4", "space_group": "Pnma", "property": "orbital make-up of the electronic states", "method": {"name": "r²SCAN+rVV10, with Löwdin's projections of the states", "program": "our DFT code", "known_error": "In our tests on 61 crystals, our DFT code and VASP agreed within 0.05 eV on a centre and 1 point on a share nine times in ten, but another choice of orbitals often changes a share by 10 to 60% of itself, and typically moves a centre by 0.1 eV, or by 0.3 for an early metal's d and 0.7 for a metal's p."}, "notes": ["Our DFT code projects the states on free atoms' orbitals, made orthogonal by Löwdin's method, and our own script averages over energy, so counts and shares are approximate.", "A shell's centre is the mean energy of the middle 80% of its filled states, over all its element's atoms, and its marks are the means around their 10% and 90% points. Its count includes its share of the bonds, so a formally empty shell has one too.", "Energies are from the valence-band top, and states are counted down to −12 eV, or −17 for Pb 6s, Pb 6p, Lu 5d and Se 4p. A shell may have gaps between its marks, so its centre is a mean and needn't be a level. Weight in a distant band can pull a mark far out, and the centre too.", "The shares of the highest filled and the lowest empty state are means over any states that are degenerate with them. Those within 0.3 eV can differ, since a flatter band nearby can outweigh that state.", "The rest of the states lies in shells that aren't named, such as most elements' outer s, or in no orbital, as between the atoms. Most metals' empty p shells aren't projected on, so their neighbours' counts and shares take in part of that weight.", "The d shell of Lu is wide enough to take in part of the neighbours' states, so its weight in the filled states can be too high.", "r²SCAN puts Lu's filled 4f levels too high, so their centre is too shallow.", "These states are calculated without spin–orbit coupling, which would split Lu 4f, Pb 6p and Se 4p.", "The remaining notes are on the crystal's structure and ground state.", "Without spin–orbit coupling, the gap in r²SCAN+rVV10 of a compound of Pb, Bi or Po can be far wider than the real one, as it is in PbTe and Bi₂Te₃.", "With spin–orbit coupling a gap in r²SCAN+rVV10 is usually too narrow, so it needn't be nearer the real one than the gap without."], "caution": "The crystal's structure or ground state is in some doubt; see the notes after the results.", "structure": {"cell": {"a": 12.559, "b": 4.02, "c": 14.563}, "sites": [["Pb", "4c", 0.2536, 0.25, 0.1733], ["Lu", "4c", 0.057, 0.25, 0.3856], ["Lu", "4c", 0.0874, 0.25, 0.9081], ["Se", "4c", 0.0923, 0.25, 0.5729], ["Se", "4c", 0.2979, 0.25, 0.8356], ["Se", "4c", 0.3748, 0.25, 0.5366], ["Se", "4c", 0.4597, 0.25, 0.284]], "relaxed_in": "r²SCAN+rVV10", "starting_structure": "a calculated one from the Materials Project"}, "values": {"filled_shells": {"Pb 6s": {"electrons_per_atom": 2.0, "centre_eV": -7.18, "lower_mark_eV": -8.6, "upper_mark_eV": -1.6}, "Pb 6p": {"electrons_per_atom": 1.5, "centre_eV": null, "lower_mark_eV": null, "upper_mark_eV": -1.4}, "Lu 5d": {"electrons_per_atom": 1.9, "centre_eV": null, "lower_mark_eV": null, "upper_mark_eV": -1.1}, "Lu 4f": {"electrons_per_atom": 14.0, "centre_eV": -4.31, "lower_mark_eV": -4.5, "upper_mark_eV": -4.2}, "Se 4p": {"electrons_per_atom": 4.7, "centre_eV": -2.04, "lower_mark_eV": -3.8, "upper_mark_eV": -0.7}}, "shares_within_0.3_eV_of_the_valence_band_top_percent": {"Se 4p": 88, "Lu 5d": 4, "Pb 6s": 3, "Pb 6p": 2, "Lu 4f": 1, "the rest": 2}, "shares_within_0.3_eV_of_the_conduction_band_bottom_percent": {"Lu 5d": 44, "Pb 6p": 38, "Se 4p": 10, "the rest": 9}, "shares_of_the_highest_filled_state_percent": {"Se 4p": 93, "Pb 6s": 2, "Lu 4f": 1, "Pb 6p": 1, "Lu 5d": 1, "the rest": 2}, "shares_of_the_lowest_empty_state_percent": {"Lu 5d": 47, "Pb 6p": 37, "Se 4p": 9, "the rest": 6}}, "ground_state": {"method": "r²SCAN+rVV10", "program": "our DFT code", "energy_above_hull_meV_per_atom": 4, "magnetic_order": "none"}, "notes_on_the_results": {"notes": ["Part of Pb 6p lies far down, among the s bands, which pull its lower mark down to −11.9 eV, and can pull its centre too, which comes out at −3.81 eV, so neither is given as a value.", "Part of Lu 5d lies far down, among the s bands, which pull its lower mark down to −12.1 eV, and can pull its centre too, which comes out at −3.60 eV, so neither is given as a value.", "The remaining notes are on the crystal's structure and ground state.", "The ground state's band edges weren't searched for again with spin–orbit coupling, so its gap with that may be too wide."]}, "run_times": {"this_property": ["Our DFT code, r²SCAN+rVV10 single point with density of states (28 atoms, 54 k-points, 280-point k-mesh for the density of states): 2.4 min on 16 vCPUs (AMD EPYC)."]}}